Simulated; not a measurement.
{"film": "IrSi", "face": "IrSi(011)", "precursor": "Ir(CH2CHCH2)3", "co_reactants": ["SiH3CH3"], "about": "A calculated cycle of thermal atomic layer deposition (ALD), in growth on one face of the film itself, so it says nothing of nucleation on another material. Its values are calculated, and use a measurement only where they say so. The precursor and the process may never have been tried, and volatility wasn't calculated. * marks an adsorbed species, (g) a gas and (s) a solid. Formulas show which atoms are joined, and no multiple bonds.", "caveat": "In rev-vdW-DF2's tests of this slab with Cl, CO and an adatom, a finer k-mesh than the energies' moved an energy of adsorption by up to 0.03 eV (1.6%), and more held layers by 0.07 eV (4.1%), where the percentages are of those energies' mean size.", "series": ["Thermal ALD on IrSi(011) with SiH3CH3, in which the metal's precursor changes", "Thermal ALD on IrSi(011) from Ir(CH2CHCH2)3, in which the co-reactant changes", "Thermal ALD from Ir(CH2CHCH2)3 and SiH3CH3, in which the film or its face changes"], "conditions": "Ir(CH2CHCH2)3 at 10 Pa for 2 s, then SiH3CH3 at 100 Pa for 10 s, each followed by 5 s in vacuum.", "method": {"slab": "The slab was cut from the crystal at rev-vdW-DF2's lattice (a = 5.556, b = 3.295, c = 6.265 Å), and is 7.4 Å thick, with its lowest 50% of atoms held and Si outermost. In rev-vdW-DF2 it had the lowest surface energy, by only 1 to 3%, of 38 endings of 9 low-index faces that aren't polar, each in its smallest cell, at chemical potentials midway between those of the film's equilibria with its two neighbouring solids.", "dft": "Plane-wave PAW DFT in our DFT code. Each adsorbed fragment and each step was calculated alone on a slab about 11 to 14 Å wide. Learned potentials proposed poses and paths, and rev-vdW-DF2 gave the structures and the adsorbates' harmonic vibrations. r²SCAN+rVV10, optB88-vdW and RPBE are single points on those. optB88-vdW is close kin to rev-vdW-DF2, so their agreement shows little. RPBE has no dispersion, and can leave a molecule unbound on those structures, which acts as a false barrier to its landing, so its kinetics means little for bulky precursors.", "network": "The steps were listed by rule: the loss of each ligand, the scissions of small fragments, chosen transfers of H and of ligands, and the ways to volatile products. A step outside that list may be faster. A metal complex or silane that any of our cycles doses is taken only in the pose in which it lands, even where a step makes it on the face. Some have a form that is lower by 0.2 to about 2 eV, so such a step can be far too slow. A larger ligand breaks down only by the one or two routes that a rough search with the learned potential PET-MAD found easiest, and takes H in one order. That choice matters: for one Ru precursor, adding other cycles' carbon fragments cut the growth 7 to 600 times, and the precursor's own deposition thousands of times.", "rates": "Harmonic transition-state theory, on the adsorbates' own modes less a saddle's lowest, with those under 50 cm⁻¹ raised to that, and ideal gases with their full entropy. There's no tunnelling, and equivalent paths count once. Diffusion and a molecule's landing in its adsorbed state are assumed to have no barrier. An atom joins or leaves a solid, with no barrier, as a bare adatom. On a flat face a lone one usually lies well above the solid, so the last ligand may leave more easily at a real step or island. A metal atom can also do so with one of the face's O, as at a kink, and in a further run with one halogen. Either can give etching, which may or may not be real. Where DFT's layers of a compound film's own elements, or of Al or Zn, gather into islands, atoms also pass straight between those and the solids, which can speed etching as well as growth, though a step's values are a lone adatom's. Other atoms first have to leave theirs.", "simulation": "Our own mean-field rate equations, with 15 sites a nm² and nothing fitted to measurements, ran from the clean face for up to 100 cycles. Residues can go on building up for thousands, so even a growth that isn't marked as still changing may later fall, or stop. By-products never return, one with a metal, Si or B but no C or H leaves no faster than its vapour pressure in that functional allows (where it isn't also a reactant, and the calculated solids and 100 Pa of O2 can make it up; RPBE's is often many powers of ten above the others', and can give false etching), and the face keeps its structure. In a cycle, residues stay on top and block the face, and a solid that their chemical potentials favour is only noted. The precursor was also run by itself, on the steps that all its cycles on this face share, and once more with its metal's carbides, nitrides, oxides and phosphides free to grow and one atomic layer of the film within reach. Any carbon of its own can also become graphite, with no barrier, in a third such run, and in no other. In those three its own O, and its N except on a nitride, are crowded as its other fragments are. No other solid has a surface of its own, so the model can miss the growth of an oxide that ends a real window. The cycles ended sooner only where they repeated exactly, or were very slow to integrate. Any others are marked as still changing if their deposit varied by over 5% plus 0.005 atoms a nm² in the last 30, unless they swing. A swing's mean can depend on the time steps. The metal and each calculated compound of the film's two elements can grow, with no barrier to nucleation or to mixing, though a bare metal atom reaches a compound only through its pure solid, and one atomic layer of the earlier film can react in each cycle, or in the whole of a reactant's run by itself. Many windows rest on that depth. Si or B that nothing takes up stays adsorbed, so its dose limits itself by assumption. Bare foreign adatoms that are under 1e-20 a site name no solid, unless the face also holds islands of them, or bare carbon chains.", "crowding": "A fragment's binding weakens as in DFT's layers of it, or of one with the same two or more atoms other than H, and steeply beyond the densest, which a small cell can make too sharp for a large ligand. Any other, and NH3, is raised by the layer's spreading pressure times its van der Waals footprint, and if it's volatile by at most its binding. Any attraction in DFT's layers is left out, unless single atoms gather into islands. A gas with a calculated vapour pressure counts as volatile above 1e-4 Pa, a sharp switch that can itself start or stop the growth. Only this cycle's own layers lend their curves, so another cycle on this face may crowd the same fragment differently. A molecule that may lie on top of the layer takes almost no room, so one that evaporates slowly can pile up past a layer. A metal complex's saddle is raised as its reactants are, and any other by the mean of its two sides. There are no hydrogen bonds between unlike species, so NH3 and H2O are hindered too much. In 5678 of our rev-vdW-DF2 calculations of a fragment or a saddle in a layer of another, made after this rule was chosen, the mean rise was 0.52 eV, and 0.80 eV by this rule, whose mean error was 0.50 eV (77% of the rises' mean size). 40% of those layers were of O, CO, Cl or F, and 75% on pure metals. A full layer can jam, since a step's products need their whole size in it, which can give a false lack of growth. Growth can be very sensitive to those sizes: making one residue 7% smaller cut one cycle's a hundredfold, and giving fragments that differ only in H their own sizes, in place of one, moved some onsets by over 200 K, in several functionals alike. The model also assumes that H crowds only H, that bare metal atoms crowd only each other, that a co-reactant's own O, N, halogen, Si, B, Al or Zn species crowd only each other (but for O beside a halide or oxide precursor), and that all the rest crowd each other. In DFT's layers those groups do crowd each other. The assumption stands in for a real layer's defects and for reactions on top of it, so the groups' amounts can add up to more than a real face holds. One further run has a single group. Where a layer was calculated in two cells, and its lone fragment binds more strongly in the wider one than in the narrower, that gain is left out, as is any smaller repulsion."}, "checks_against_measurements": ["This model missed our pass mark against published processes (70% of each outcome right, and temperatures within 50 K, better than guessing their median and 75% in order). So did an earlier version, whose cases guided its changes. It ran at its own doses, on flat faces, and is fitted to no case, but wasn't built blind to any. Growth counted, self-limited or not, at any temperature that the paper tried, unless one foreign solid stayed favoured. The figures are rev-vdW-DF2's. Its new cases are too few for a pass. Of 6 processes that grew the metal, it grew it in 3, but all of those are just old cases with one more dose. In 6 that grew an oxide or a nitride, it grew no metal, but nothing else either. For 7 precursors, its temperatures of decomposition were a mean 219 K from the published ones (42% of the absolute temperature; +162 K with its sign), or 120 K (23%; +40 K) if their carbon can become graphite, against 85 K for guessing their median. Many of the published ones are only upper bounds, and one is disputed. On the old cases, which are no test of the changes, it grew the metal in 19 of the 24 that did (RPBE in 4, and rev-vdW-DF2 in 2 if every adsorbate crowds every other), and wrongly in 3 of the 11 that didn't. It was off by 78 K (16%; +58 K) in 18 lowest reported temperatures of growth, against 47 K for guessing, and by 267 K (50%; +255 K) in 8 of decomposition, or 126 K (24%; +37 K) with graphite, against 86 K. Temperatures outside 50 to 650 °C count as those ends, and without graphite 9 of the 15 precursors didn't decompose below 650 °C. Most of the processes that grew the metal burn the ligands of Ru, Rh or Ir, and none confirms the model's growth from a chloride, or of a silicide or an aluminide.", "Against the tabulated enthalpies of 26 whole reactions of 12 precursors (halides, carbonyls and RuO₄), for each molecule of precursor, the mean absolute error was 1.57 eV (47% of the mean size) in rev-vdW-DF2, 1.59 (47%) in r²SCAN+rVV10, 1.94 (57%) in optB88-vdW and 1.76 (52%) in RPBE. Every one was too far uphill in every method, so the methods' spread doesn't show this error. VASP repeated three of them in all but RPBE, and was a further 0.05 to 0.36 eV uphill (2% to 13% of the error). In rev-vdW-DF2, 93 differences between them of over 0.3 eV (5.1 on average) were 15% off, and 95% had the right sign. So rev-vdW-DF2 missed our pass mark (0.5 eV and 15%). For 3 that burn two precursors' ligands, the mean absolute error was 5.53 eV (8.9% of the mean size) in rev-vdW-DF2, 4.46 (7.1%) in r²SCAN+rVV10, 5.67 (9.1%) in optB88-vdW and 4.88 (7.8%) in RPBE. So rev-vdW-DF2 missed our pass mark (the same).", "Against 15 barriers of small molecules on Ru, Rh, Ir and NiAl, derived from measurements (three are those of functionals that match molecular beams, one of them RPBE), the mean absolute error was 0.41 eV (46% of the mean size) in rev-vdW-DF2, 0.50 (55%) in r²SCAN+rVV10, 0.35 (39%) in optB88-vdW and 0.16 (18%) in RPBE. On average rev-vdW-DF2 put the 7 from the gas 0.56 eV (77%) too low, the 5 splittings on the surface 0.29 eV (31%) too low and the 3 recombinations 0.28 eV (22%) too high. In rev-vdW-DF2, 29 differences between them of over 0.2 eV (0.87 on average) were 58% off, and 86% had the right sign. So rev-vdW-DF2 missed our pass mark (0.2 eV and 25%, with differences under 50% off and 85% right in sign). RPBE met it. Trends between faces are barely tested. No measured case had a halogen, a precursor or a large ligand, or was on Mo or a silicide.", "Against 9 binding energies of H, O and small molecules on Ru, Rh and Ir, derived from measurements, the mean absolute error was 0.33 eV (29% of the mean size) in rev-vdW-DF2, 0.49 (43%) in r²SCAN+rVV10, 0.33 (29%) in optB88-vdW and 0.29 (25%) in RPBE. In rev-vdW-DF2, all of them were too strong. RPBE's error is mostly that of NH₃ and two alkanes, which it binds too weakly or not at all. In rev-vdW-DF2, 7 differences between them of over 0.2 eV (0.61 on average) were 25% off, and 100% had the right sign. So rev-vdW-DF2 missed our pass mark (0.2 eV and 25%, with differences under 50% off and 85% right in sign). Trends between faces are barely tested. No measured case had a halogen, a precursor or a large ligand, or was on Mo or a compound."], "this_network": {"fragments": 46, "steps": {"with a saddle": 65, "with no saddle on their lowest proposed path": 5, "with an estimated top": 1}, "layers": 11}, "how_steps_are_given": "Each functional's list is the reaction energy and the barrier (electronic, in eV), and log10 of the rate constant per second at 200, 300 and 400 °C. All are for the bare face, and count from reactants that lie apart, so crowding changes them. A rate is the constant times each reactant's coverage, and a landing's is for one site at its dose's pressure. The bonds and the prefactor are rev-vdW-DF2's, and the prefactor goes with the electronic barrier at 300 °C. The lists of fastest steps rank only scissions, chosen transfers and desorption, and not additions or most other reverse steps, which may be faster.", "cycle": {"simulation": "rev-vdW-DF2's at 225 °C", "outcome": "unlimited growth, off the film's composition, with solid C favoured", "its last cycle's balance for each Ir atom, to two figures, without traces but with side reactions, which an endless supply of gas can make huge": "Ir(CH2CHCH2)3(g) + 1.6 SiH3CH3(g) → 0.017 Ir3Si4(s) + 0.3 Ir3Si5(s) + 0.011 Ir4Si5(s) + 2.6 CH3CHCH2(g) + 0.44 CH2CCH2(g) + 0.73 C2H4(g) + 2.2 H2(g)", "route": "One closed route along that cycle's net flows, for one unit of Ir3Si5. Others run beside it, so its net reaction needn't be the balance.", "net": {"reaction": "3 Ir(CH2CHCH2)3(g) + 5 SiH3CH3(g) → Ir3Si5(s) + 9 CH3CHCH2(g) + 5/2 C2H4(g) + 11/2 H2(g)", "electronic energy, and free energy at 200, 300 and 400 °C with each gas at 1 bar, in eV": {"rev-vdW-DF2": [-7.93, -14.36, -15.67, -16.97], "r²SCAN+rVV10": [-7.87, -14.31, -15.61, -16.91], "optB88-vdW": [-7.45, -13.88, -15.19, -16.49], "RPBE": [-8.31, -14.74, -16.05, -17.35]}, "agreement": "The functionals agree on the sign at 300 °C, where they differ by up to 0.86 eV, or 6% of its mean size.", "by_other_methods": {"about": "Enthalpy at 298 K, partly from measurement. The gases and the solid's free atoms are in each method, in Gaussians, with rev-vdW-DF2's vibrations. The atoms condense by their elements' measured enthalpies of sublimation (CRC Handbook, 2000), and a compound forms from its elements in rev-vdW-DF2. It has no spin–orbit coupling, whose lowering of a heavy atom would put deposition further downhill. No rate or simulation uses it. Against the tabulated enthalpies of 12 reductions of gaseous halides and oxides by H₂, the mean absolute error was 0.46 eV (20% of the mean size) in ωB97M-V, 0.55 (23%) in ωB97M(2) and 0.35 (15%) in CCSD(T). So ωB97M-V missed our pass mark (0.5 eV and 15%). On the 26 reactions by which the slabs' methods were checked, the mean absolute error was 0.72 eV (21% of the mean size) in ωB97M-V, 0.85 (25%) in ωB97M(2) and 0.32 (9.4%) in CCSD(T). On the 3 that burn ligands, the mean absolute error was 1.68 eV (2.7% of the mean size) in ωB97M-V, 1.68 (2.7%) in ωB97M(2) and 0.32 (2.1%) in CCSD(T) (on the 1 that gave a value). No scored case had Rh or Ir.", "enthalpy_at_25_°C_eV": {"CCSD(T)": -7.31, "ωB97M-V": -7.27, "ωB97M(2)": -4.95}}}, "doses": [{"dose": "Ir(CH2CHCH2)3", "sum": "3 Ir(CH2CHCH2)3(g) + 15/4 SiCH3* + 5/4 CH3* → 3/4 Ir4Si5(s) + 7 CH3CHCH2(g) + 5/2 C2H4(g) + 2 CH2CHCH*", "steps": [{"step": "Ir(CH2CHCH2)3(g) → Ir(CH2CHCH2)3*", "times": "3", "rev-vdW-DF2": [-2.29, 0.0, 3.7, 3.6, 3.6], "r²SCAN+rVV10": [-2.62, 0.0, 3.7, 3.6, 3.6], "optB88-vdW": [-2.4, 0.0, 3.7, 3.6, 3.6], "RPBE": [-0.66, 0.0, 3.7, 3.1, 2.4]}, {"step": "Ir(CH2CHCH2)3* → Ir(CH2CHCH2)2* + CH2CHCH2*", "times": "3", "note": "Its top is the highest of several saddles.", "rev-vdW-DF2": [-1.81, 0.79, 4.4, 5.9, 6.9], "r²SCAN+rVV10": [-2.21, 0.71, 5.3, 6.6, 7.5], "optB88-vdW": [-1.5, 0.81, 4.2, 5.7, 6.8], "RPBE": [-1.35, 1.03, 1.8, 3.7, 5.1], "bonds_at_the_saddle": "Ir–C 2.73 Å", "log10_prefactor": 12.8}, {"step": "Ir(CH2CHCH2)2* → Ir(CH2CHCH2)* + CH2CHCH2*", "times": "3", "rev-vdW-DF2": [-0.58, 0.44, 9.3, 10.2, 10.8], "r²SCAN+rVV10": [-0.67, 0.54, 8.3, 9.3, 10.0], "optB88-vdW": [-0.57, 0.31, 10.8, 11.4, 11.8], "RPBE": [-0.79, 0.26, 11.2, 11.8, 12.1], "bonds_at_the_saddle": "Ir–C 2.81 Å", "log10_prefactor": 14.0}, {"step": "Ir(CH2CHCH2)* → Ir(CH2CHCH)* + H*", "times": "3", "rev-vdW-DF2": [0.52, 1.46, -1.7, 0.8, 2.5], "r²SCAN+rVV10": [0.36, 1.49, -2.0, 0.5, 2.3], "optB88-vdW": [0.67, 1.56, -2.8, -0.2, 1.7], "RPBE": [0.86, 1.62, -3.5, -0.7, 1.2], "bonds_at_the_saddle": "C–H 1.45 Å", "log10_prefactor": 13.6}, {"step": "Ir(CH2CHCH)* → Ir* + CH2CHCH*", "times": "3", "rev-vdW-DF2": [0.34, 1.2, 0.5, 2.7, 4.2], "r²SCAN+rVV10": [0.42, 1.4, -1.7, 0.9, 2.7], "optB88-vdW": [0.18, 1.0, 2.6, 4.4, 5.7], "RPBE": [0.28, 1.12, 1.3, 3.3, 4.8], "bonds_at_the_saddle": "Ir–C 2.91 Å", "log10_prefactor": 13.2}, {"step": "SiCH3* → CH3* + Si*", "times": "15/4", "rev-vdW-DF2": [-0.09, 1.19, 0.1, 2.2, 3.8], "r²SCAN+rVV10": [-0.09, 1.31, -1.1, 1.2, 2.9], "optB88-vdW": [-0.09, 1.18, 0.2, 2.3, 3.8], "RPBE": [-0.01, 1.38, -1.9, 0.6, 2.3], "bonds_at_the_saddle": "C–Si 2.09 Å", "log10_prefactor": 12.7}, {"step": "CH3* → CH2* + H*", "times": "5", "rev-vdW-DF2": [0.6, 1.09, 1.6, 3.5, 4.8], "r²SCAN+rVV10": [0.44, 1.09, 1.6, 3.4, 4.7], "optB88-vdW": [0.77, 1.16, 0.9, 2.9, 4.2], "RPBE": [0.86, 1.27, -0.3, 1.9, 3.5], "bonds_at_the_saddle": "C–H 1.63 Å", "log10_prefactor": 13.0}, {"step": "CH2* → CH* + H*", "times": "5/2", "rev-vdW-DF2": [0.76, 1.2, 1.6, 3.6, 5.0], "r²SCAN+rVV10": [0.79, 1.27, 0.8, 3.0, 4.5], "optB88-vdW": [0.79, 1.28, 0.7, 2.9, 4.5], "RPBE": [0.85, 1.28, 0.8, 2.9, 4.5], "bonds_at_the_saddle": "C–H 1.63 Å", "log10_prefactor": 14.2}, {"step": "CH2CHCH* + H* → CH2CHCH2*", "rev-vdW-DF2": [-0.15, 0.96, 3.0, 4.7, 5.9], "r²SCAN+rVV10": [-0.05, 1.12, 1.3, 3.3, 4.7], "optB88-vdW": [-0.18, 1.0, 2.5, 4.3, 5.6], "RPBE": [-0.24, 1.02, 2.4, 4.2, 5.5], "bonds_at_the_saddle": "C–H 1.71 Å", "log10_prefactor": 13.1}, {"step": "CH2CHCH2* + H* → CH3CHCH2*", "times": "7", "rev-vdW-DF2": [0.17, 0.84, 4.9, 6.5, 7.6], "r²SCAN+rVV10": [0.35, 1.12, 2.0, 4.0, 5.5], "optB88-vdW": [0.06, 0.71, 6.3, 7.6, 8.6], "RPBE": [0.1, 0.66, 6.8, 8.1, 8.9], "bonds_at_the_saddle": "C–H 1.31 Å", "log10_prefactor": 13.9}, {"step": "CH3CHCH2* → CH3CHCH2(g)", "times": "7", "rev-vdW-DF2": [1.16, 1.16, 6.3, 8.3, 9.7], "r²SCAN+rVV10": [1.44, 1.44, 3.3, 5.9, 7.6], "optB88-vdW": [1.09, 1.09, 7.0, 8.9, 10.2], "RPBE": [0.24, 0.24, 13.0, 13.1, 13.1], "log10_prefactor": 18.5}, {"step": "CH2* + CH* → CH2CH*", "times": "5/2", "rev-vdW-DF2": [-0.85, 0.66, 5.9, 7.1, 8.0], "r²SCAN+rVV10": [-0.84, 0.77, 4.8, 6.2, 7.2], "optB88-vdW": [-0.9, 0.6, 6.5, 7.6, 8.4], "RPBE": [-1.01, 0.62, 6.3, 7.5, 8.3], "bonds_at_the_saddle": "C–C 1.99 Å", "log10_prefactor": 13.0}, {"step": "CH2CH* + H* → C2H4*", "times": "5/2", "rev-vdW-DF2": [-0.15, 0.56, 7.1, 8.2, 8.9], "r²SCAN+rVV10": [0.01, 0.8, 4.6, 6.1, 7.1], "optB88-vdW": [-0.28, 0.49, 7.9, 8.8, 9.4], "RPBE": [-0.21, 0.56, 7.1, 8.2, 8.9], "bonds_at_the_saddle": "C–H 1.67 Å", "log10_prefactor": 13.1}, {"step": "C2H4* → C2H4(g)", "times": "5/2", "rev-vdW-DF2": [1.16, 1.16, 5.3, 7.4, 8.8], "r²SCAN+rVV10": [1.43, 1.43, 2.4, 5.0, 6.7], "optB88-vdW": [1.08, 1.08, 6.2, 8.1, 9.4], "RPBE": [0.47, 0.47, 12.7, 13.1, 13.1], "log10_prefactor": 17.6}, {"step": "Ir* → Ir(s)", "times": "3", "reaction_energy_eV": {"rev-vdW-DF2": -1.2, "r²SCAN+rVV10": -1.33, "optB88-vdW": -1.1, "RPBE": -1.08}}, {"step": "3/5 Ir(s) + Si* → 1/5 Ir3Si5(s)", "times": "5", "reaction_energy_eV": {"rev-vdW-DF2": -0.43, "r²SCAN+rVV10": -0.56, "optB88-vdW": -0.44, "RPBE": -0.45}}, {"step": "4/5 Ir3Si5(s) → 3/5 Ir4Si5(s) + Si*", "times": "5/4", "reaction_energy_eV": {"rev-vdW-DF2": -0.17, "r²SCAN+rVV10": -0.09, "optB88-vdW": -0.18, "RPBE": -0.17}}]}, {"dose": "SiH3CH3", "sum": "3/4 Ir4Si5(s) + 5 SiH3CH3(g) + 2 CH2CHCH* → Ir3Si5(s) + 2 CH3CHCH2(g) + 15/4 SiCH3* + 11/2 H2(g) + 5/4 CH3*", "steps": [{"step": "SiH3CH3(g) → SiH3CH3*", "times": "5", "rev-vdW-DF2": [-0.39, 0.0, 5.1, 5.0, 5.0], "r²SCAN+rVV10": [-0.49, 0.0, 5.1, 5.0, 5.0], "optB88-vdW": [-0.41, 0.0, 5.1, 5.0, 5.0], "RPBE": [0.14, 0.14, 0.9, 1.4, 1.8]}, {"step": "SiH3CH3* → SiH2CH3* + H*", "times": "5", "rev-vdW-DF2": [-1.56, 0.04, 12.0, 12.0, 12.1], "r²SCAN+rVV10": [-1.88, 0.07, 11.7, 11.8, 11.9], "optB88-vdW": [-1.32, 0.04, 12.0, 12.1, 12.1], "RPBE": [-1.27, 0.1, 11.3, 11.5, 11.6], "bonds_at_the_saddle": "Si–H 1.52 Å", "log10_prefactor": 12.4}, {"step": "SiH2CH3* → SiHCH3* + H*", "times": "5", "note": "Its lowest proposed path had no saddle. Any further barrier is the height of a pose on that path over the lowest one.", "rev-vdW-DF2": [-0.27, 0.28, 10.3, 10.9, 11.3], "r²SCAN+rVV10": [-0.36, 0.3, 10.1, 10.7, 11.2], "optB88-vdW": [-0.23, 0.25, 10.7, 11.2, 11.6], "RPBE": [-0.21, 0.27, 10.5, 11.1, 11.5], "log10_prefactor": 13.4}, {"step": "SiHCH3* → SiCH3* + H*", "times": "5", "rev-vdW-DF2": [0.0, 0.45, 8.2, 8.9, 9.5], "r²SCAN+rVV10": [-0.06, 0.53, 7.3, 8.2, 8.9], "optB88-vdW": [0.1, 0.52, 7.4, 8.3, 9.0], "RPBE": [-0.11, 0.38, 8.9, 9.5, 10.0], "bonds_at_the_saddle": "Si–H 1.73 Å", "log10_prefactor": 12.9}, {"step": "CH2CHCH* + H* → CH2CHCH2*", "times": "2", "values": "as above"}, {"step": "CH2CHCH2* + H* → CH3CHCH2*", "times": "2", "values": "as above"}, {"step": "CH3CHCH2* → CH3CHCH2(g)", "times": "2", "values": "as above"}, {"step": "SiCH3* → CH3* + Si*", "times": "5/4", "values": "as above"}, {"step": "3/5 Ir4Si5(s) + Si* → 4/5 Ir3Si5(s)", "times": "5/4", "reaction_energy_eV": {"rev-vdW-DF2": 0.17, "r²SCAN+rVV10": 0.09, "optB88-vdW": 0.18, "RPBE": 0.17}}, {"step": "2 H* → H2*", "times": "11/2", "rev-vdW-DF2": [0.66, 1.09, 2.3, 4.3, 5.7], "r²SCAN+rVV10": [0.99, 1.39, -0.9, 1.6, 3.5], "optB88-vdW": [0.51, 0.93, 3.9, 5.7, 6.9], "RPBE": [0.48, 1.01, 3.1, 5.0, 6.3], "bonds_at_the_saddle": "H–H 0.79 Å", "log10_prefactor": 13.9}, {"step": "H2* → H2(g)", "times": "11/2", "rev-vdW-DF2": [0.06, 0.06, 11.8, 11.7, 11.6], "r²SCAN+rVV10": [0.07, 0.07, 11.6, 11.6, 11.5], "optB88-vdW": [0.07, 0.07, 11.7, 11.6, 11.6], "RPBE": [-0.02, 0.0, 12.6, 12.4, 12.2], "log10_prefactor": 12.2}]}]}, "competing_reactions": {"fastest_steps_of_each_reactant_and_ligand": {"Ir(CH2CHCH2)3*": [{"step": "Ir(CH2CHCH2)3* → Ir(CH2CHCH2)2* + CH2CHCH2*", "values": "as above"}, {"step": "Ir(CH2CHCH2)3* → Ir(CH2CHCH2)2(CH2CHCH)* + H*", "rev-vdW-DF2": [-0.99, 0.99, 3.8, 5.4, 6.6], "r²SCAN+rVV10": [-1.4, 1.03, 3.4, 5.1, 6.3], "optB88-vdW": [-0.7, 1.11, 2.5, 4.4, 5.7], "RPBE": [-0.42, 1.16, 2.0, 3.9, 5.3], "bonds_at_the_saddle": "C–H 1.55 Å", "log10_prefactor": 14.1}, {"step": "Ir(CH2CHCH2)3* + H* → Ir(CH2CHCH2)2* + CH3CHCH2*", "note": "Its top is the highest of several saddles.", "rev-vdW-DF2": [-1.64, 1.02, 2.9, 4.7, 6.1], "r²SCAN+rVV10": [-1.86, 1.09, 2.1, 4.1, 5.5], "optB88-vdW": [-1.44, 0.97, 3.4, 5.2, 6.4], "RPBE": [-1.25, 1.06, 2.4, 4.4, 5.7], "bonds_at_the_saddle": "Ir–C 2.14 Å, C–H 2.57 Å", "log10_prefactor": 13.7}, {"step": "Ir(CH2CHCH2)3* → Ir(CH2CHCH2)3(g)", "rev-vdW-DF2": [2.29, 2.29, -4.8, -0.7, 2.1], "r²SCAN+rVV10": [2.62, 2.62, -8.4, -3.7, -0.4], "optB88-vdW": [2.4, 2.4, -5.9, -1.7, 1.3], "RPBE": [0.66, 0.66, 12.5, 13.1, 13.1], "log10_prefactor": 19.4}], "SiH3CH3*": [{"step": "SiH3CH3* → SiH3CH3(g)", "rev-vdW-DF2": [0.39, 0.39, 11.5, 12.1, 12.4], "r²SCAN+rVV10": [0.49, 0.49, 10.4, 11.2, 11.7], "optB88-vdW": [0.41, 0.41, 11.3, 11.9, 12.3], "RPBE": [-0.14, 0.0, 13.0, 13.1, 13.1], "log10_prefactor": 15.5}, {"step": "SiH3CH3* → SiH2CH3* + H*", "values": "as above"}, {"step": "SiH3CH3* → SiH3* + CH3*", "note": "In DFT further bonds parted beyond its top.", "rev-vdW-DF2": [-1.53, 1.51, -3.6, -0.8, 1.1], "r²SCAN+rVV10": [-1.81, 1.5, -3.5, -0.7, 1.2], "optB88-vdW": [-1.36, 1.61, -4.6, -1.7, 0.4], "RPBE": [-1.3, 1.75, -6.1, -2.9, -0.7], "bonds_at_the_saddle": "C–Si 2.38 Å", "log10_prefactor": 12.5}], "CH2CHCH2*": [{"step": "CH2CHCH2* → CH2CHCH* + H*", "rev-vdW-DF2": [0.15, 1.11, 2.3, 4.2, 5.5], "r²SCAN+rVV10": [0.05, 1.17, 1.7, 3.7, 5.0], "optB88-vdW": [0.18, 1.19, 1.5, 3.5, 4.9], "RPBE": [0.24, 1.26, 0.7, 2.9, 4.4], "bonds_at_the_saddle": "C–H 1.71 Å", "log10_prefactor": 13.9}, {"step": "CH2CHCH2* → CH2CCH2* + H*", "rev-vdW-DF2": [0.58, 1.32, 0.8, 3.0, 4.5], "r²SCAN+rVV10": [0.42, 1.35, 0.5, 2.7, 4.3], "optB88-vdW": [0.73, 1.47, -0.8, 1.7, 3.5], "RPBE": [0.76, 1.41, -0.1, 2.2, 3.9], "bonds_at_the_saddle": "C–H 1.66 Å", "log10_prefactor": 14.6}]}, "the_precursor_alone": {"about": "One dose and purge of the precursor on the clean face at 400 °C, in rev-vdW-DF2's simulation.", "gases_given_off_less_taken_up_per_nm2": {"CH3CHCH2(g)": 640, "CH2CCH2(g)": 520, "C2H2(g)": 150, "C2H4(g)": 34, "H2(g)": 30, "CH4(g)": 0.24}, "one_of_its_routes": "Ir(CH2CHCH2)3(g) → Ir(s) + 3/2 CH3CHCH2(g) + 3/2 CH2CCH2(g)", "steps": [{"step": "Ir(CH2CHCH2)3(g) → Ir(CH2CHCH2)3*", "values": "as above"}, {"step": "Ir(CH2CHCH2)3* → Ir(CH2CHCH2)2* + CH2CHCH2*", "values": "as above"}, {"step": "Ir(CH2CHCH2)2* → Ir(CH2CHCH2)* + CH2CHCH2*", "values": "as above"}, {"step": "Ir(CH2CHCH2)* → Ir(CH2CCH2)* + H*", "rev-vdW-DF2": [1.3, 0.3, 2.5, 4.0], "r²SCAN+rVV10": [0.65, 1.3, 2.5, 4.0], "optB88-vdW": [0.8, 1.39, -0.6, 1.7, 3.3], "RPBE": [1.03, 1.49, -1.6, 0.8, 2.6], "bonds_at_the_saddle": "C–H 1.62 Å", "log10_prefactor": 13.9}, {"step": "Ir(CH2CCH2)* → Ir* + CH2CCH2*", "note": "Its top is the highest of several saddles.", "rev-vdW-DF2": [1.09], "r²SCAN+rVV10": [0.51, 1.06, 1.7, 5.0], "optB88-vdW": [1.3, 3.3, 4.7], "RPBE": [0.63, 1.03, 2.1, 4.0, 5.3], "bonds_at_the_saddle": "Ir–C 3.44 Å"}, {"step": "CH2CHCH2* → CH2CCH2* + H*", "times": "1/2", "values": "as above"}, {"step": "CH2CHCH2* + H* → CH3CHCH2*", "times": "3/2", "values": "as above"}, {"step": "CH3CHCH2* → CH3CHCH2(g)", "times": "3/2", "values": "as above"}, {"step": "CH2CCH2* → CH2CCH2(g)", "times": "3/2", "rev-vdW-DF2": [1.9, 1.9, -1.0, 2.3, 4.6], "r²SCAN+rVV10": [2.34, 2.34, -5.7, -1.5], "optB88-vdW": [1.69, 1.69, 1.2, 4.1], "RPBE": [0.93, 0.93, 9.3, 10.8, 11.9], "log10_prefactor": 19.0}, {"step": "Ir* → Ir(s)", "values": "as above"}]}, "by_thermodynamics": {"about": "Each reactant's most favourable overall reaction by itself or with the film, whatever its rate, among the calculated solids and this network's gases, by rev-vdW-DF2's free energy at 300 °C.", "Ir(CH2CHCH2)3": {"reaction": "1/2 IrSi(s) + Ir(CH2CHCH2)3(g) → 1/2 Ir3Si(s) + 21/4 C(s) + 15/4 CH4(g)", "electronic energy, and free energy at 200, 300 and 400 °C with each gas at 1 bar, in eV": {"rev-vdW-DF2": [-5.64, -7.37, -7.69, -8.0], "r²SCAN+rVV10": [-5.81, -7.53, -7.85, -8.16], "optB88-vdW": [-5.66, -7.38, -7.7, -8.02], "RPBE": [-5.1, -6.82, -7.14, -7.46]}, "agreement": "The functionals agree on the sign at 300 °C, where they differ by up to 0.71 eV, or 9% of its mean size."}, "SiH3CH3": {"reaction": "SiH3CH3(g) → SiC(s) + 3 H2(g)", "electronic energy, and free energy at 200, 300 and 400 °C with each gas at 1 bar, in eV": {"rev-vdW-DF2": [-0.01, -1.2, -1.38, -1.57], "r²SCAN+rVV10": [0.08, -1.11, -1.29, -1.48], "optB88-vdW": [0.03, -1.17, -1.35, -1.53], "RPBE": [0.6, -0.59, -0.77, -0.96]}, "agreement": "The functionals agree on the sign at 300 °C, where they differ by up to 0.61 eV, or 51% of its mean size."}}, "decomposition_in_the_gas": {"method": "Single points in Gaussian bases in our DFT code, on PBE0-D3(BJ) structures, for the single steps that a search with the learned potential OrbMol-v2 found likeliest. Saddles have transition-state theory's rates, and bonds that break without one a ceiling, from rejoining at every collision. The rates are for 10 Pa of the vapour in 100 Pa of N2, and are forward ones alone, so less is lost where the products rejoin. Surfaces, chains and routes of several steps aren't counted, and can be far faster. Against 5 measured rates of silanes' and aluminium alkyls' eliminations at high pressure, the rates were off by a mean factor of 18.1 in ωB97M-V, 19.8 in PBE0-D3(BJ) and 86.0 in r²SCAN-D4. As free-energy barriers, in ωB97M-V, 8 differences between them of over 0.2 eV (0.68 on average) were 29% off, and 100% had the right sign. So ωB97M-V missed our pass mark (tenfold, with differences under 50% off and 85% right in sign). No transition metal's rate was checked, nor the slowing at low pressure. These rates aren't in the simulation.", "Ir(CH2CHCH2)3": {"no_result": "It isn't given here."}, "SiH3CH3": {"fastest_at_400_°C": "SiH3CH3 → SiHCH3 + H2", "doubts": ["This molecule is one of the check's. At 915 °C and high pressure, ωB97M-V's rate for single molecules is 1.8 times too slow."], "log10 of the calculated channels' forward rate per second at 200, 300 and 400 °C": {"ωB97M-V": [-14.1, -9.2, -5.7], "PBE0-D3(BJ)": [-12.9, -8.2, -4.9], "r²SCAN-D4": [-12.6, -7.9, -4.7], "ωB97M(2)": [-15.1, -10.0, -6.4], "CCSD(T)": [-14.6, -9.5, -6.0]}}}}, "simulated_growth": {"about": "Simulated every 25 °C. Growth is the metal's atoms a nm² in the last cycle, and counts from 0.15. It's unlimited, as in chemical vapour deposition, if it's over 30 or if a dose of the precursor by itself still deposits over a quarter as much after 200 to 1,900 s of it, on the shared steps, which lack any traps or routes that this cycle's add. That deposit may then still be changing, by tenfold or more. What one reactant deposits otherwise is named at about that share, and etching is a net loss of the metal. Such rates assume an endless supply of gas. Self-limited growth needn't be saturated, since the cycle may clear the residues that stop a reactant by itself. A window is where growth is self-limited, the metal's share of the deposit is within 9 at.% of the film's, the precursor doesn't go on depositing with its residues, and no foreign solid is named. One is named only if it's favoured at the end of every dose (in unlimited growth, of the precursor's), among the elements and the incomplete set of compounds, nearly all binary, that were calculated. The face also has to hold over one atom a nm² of each of its foreign elements, even if only in whole ligands, so a solid may be favoured within a window too. Of several, the one that gains most for each of its atoms is named, though another may be more stable. All four functionals put every checked deposition from a halide, a carbonyl or RuO4 too far uphill, by about half of its enthalpy's mean size, so a lack of growth, or etching, may be false even where they agree.", "doubt": "Any metal from the precursor by itself grows at this compound face's rates, though it would soon cover the face, so such growth may be false. The precursor's carbon has no sink in the model's main runs, so any that stays shuts the face, and limits the growth by assumption. A lack of deposition by the precursor alone, or a window's upper end, is therefore no sign that it's stable. Only bare C atoms and chains become graphite, so any other fragments can jam the face, and delay that by over 100 K.", "rev-vdW-DF2": {"°C": [100, 150, 200, 250, 300, 350, 400], "Ir in a cycle": [0, 0, 56], "Si in a cycle": [0, 0.0083, 94], "Ir from the precursor alone, with no sink for its carbon": [0, 0, 0.91, 7.1, 56], "Ir from the precursor alone, if its residues can form solids, and its carbon graphite, with no barrier": [0, 0, 0.91, 7.2, 57], "at_200_°C_where_the_cycles_give_no_growth": {"most_limiting_step": "Ir(CH2CHCH)* → Ir* + CH2CHCH*, in the dose and purge of SiH3CH3. Its barrier on the bare face is 1.20 eV. Made ten times faster both ways, it raises the growth a few cycles later from 0.052 to 0.15, the most of 22 tried that pile up no residue. Over the last 20 of 200 more cycles the mean growth is 0.14 with that haste, and 0.052 without. It makes a bare adatom, which real growth may not need."}}, "r²SCAN+rVV10": {"°C": [100, 150, 200, 250, 300, 350, 400], "Ir in a cycle": [0, 0, 0], "Si in a cycle": [0, 0], "Ir from the precursor alone, with no sink for its carbon": [0, 0, 0], "Ir from the precursor alone, if its residues can form solids, and its carbon graphite, with no barrier": [0, 0, 0], "at_250_°C_where_the_cycles_give_no_growth": {"most_limiting_step": "Ir(CH2CCH2)* → Ir* + CH2CCH2*, in the dose and purge of SiH3CH3. Its barrier on the bare face is 1.06 eV. Made ten times faster both ways, it raises the growth a few cycles later from 0.066 to 0.26, the most of 23 tried that pile up no residue. Over the last 20 of 200 more cycles the mean growth is 0.26 with that haste, and 0.066 without. It makes a bare adatom, which real growth may not need."}}, "optB88-vdW": {"°C": [100, 150, 200, 250, 300, 350, 400], "Ir in a cycle": [0, 0.017, 8.8, 22, 120], "Si in a cycle": [0, 0.018, 15, 36, 200], "Ir from the precursor alone, with no sink for its carbon": [0, 0.0097, 0.015, 5.9, 22, 120], "Ir from the precursor alone, if its residues can form solids, and its carbon graphite, with no barrier": [0, 0.0097, 0.015, 5.9, 22, 120], "still_changing_in_the_last_cycle": "175 °C", "C left in broken ligands by its first dose": [3.9, 0.13, 0.093], "at_175_°C_where_the_cycles_give_no_growth": {"most_limiting_step": "None was confirmed. Making Ir(CH2CHCH2)3* → Ir(CH2CHCH2)2* + CH2CHCH2* ten times faster both ways raises the growth a few cycles later from 0.033 to 0.05, the most of 14 tried that pile up no residue, but that gain fades. Over the last 20 of 200 more cycles the mean growth is 0.055 with that haste, and 0.038 without. No other step was followed so long."}}, "RPBE": {"outcomes": {"50 to 100 °C": "no growth of IrSi", "125 to 300 °C": "no growth of IrSi, with solid C favoured", "325 to 650 °C": "no growth of IrSi"}, "°C": [100, 150, 200, 250, 300, 350, 400], "Ir in a cycle": [0, 0, 0, 0, 0, 0, 0], "Si in a cycle": [0.01, 0, 0, 0, 0, 0, 0], "Ir from the precursor alone, with no sink for its carbon": [0, 0, 0, 0, 0, 0, 0], "Ir from the precursor alone, if its residues can form solids, and its carbon graphite, with no barrier": [0, 0, 0, 0, 0, 0, 0], "still_changing_in_the_last_cycle": "100 °C", "C left in broken ligands by its first dose": [0, 0, 0, 0, 0, 0, 0], "at_400_°C_where_the_cycles_give_no_growth": {"left_on_each_nm2": {"Si*": 15}, "most_limiting_step": "Ir(CH2CHCH2)3* → Ir(CH2CHCH2)2(CH2CHCH)* + H*, in the dose and purge of Ir(CH2CHCH2)3. Its barrier on the bare face is 1.16 eV. Made ten times faster both ways, it raises the growth a few cycles later from 0.00021 to 0.0012, the most of 36 tried that pile up no residue. Over the last 20 of 200 more cycles the mean growth is 0.0012 with that haste, and 0.00021 without."}}}, "one_simulated_cycle": {"about": "Only the largest amounts are given.", "doses": [{"dose": "Ir(CH2CHCH2)3", "gases_given_off_less_taken_up": {"CH3CHCH2(g)": 1.2, "C2H4(g)": 0.35, "CH2CCH2(g)": 0.21, "H2(g)": 0.067, "C2H2(g)": 0.013}, "left_after_its_purge": {"Ir(CH2CHCH2)*": 2.2, "CH3*": 1.9, "Si*": 0.44, "H*": 0.2, "CH2CHCH*": 0.17}, "change_in_solids": {"Ir3Si5(s)": -0.39, "Ir3Si4(s)": 0.24, "Ir4Si5(s)": 0.19, "IrSi(s)": 0.044}}, {"dose": "SiH3CH3", "gases_given_off_less_taken_up": {"H2(g)": 1.2, "SiH3CH3(g)": -0.95, "CH3CHCH2(g)": 0.33, "C2H4(g)": 0.076, "CH2CCH2(g)": 0.04, "CH4(g)": 0.022}, "left_after_its_purge": {"SiCH3*": 6.4, "CH3*": 2.5, "H*": 0.36, "Si*": 0.24}, "change_in_solids": {"Ir3Si5(s)": 0.57, "Ir4Si5(s)": -0.19, "IrSi(s)": -0.043}}]}, "simulated_window_up_to_400_°C": {"rev-vdW-DF2": "none", "r²SCAN+rVV10": "none", "optB88-vdW": "none", "RPBE": "none", "agreement": "No functional has one.", "rev-vdW-DF2, if every adsorbate crowds every other": "none", "self-limited growth, without the window's other conditions": {"rev-vdW-DF2": "none", "r²SCAN+rVV10": "none", "optB88-vdW": "200 to 250 °C", "RPBE": "none"}}}